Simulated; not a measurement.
{"formula": "FeNi3Ir2", "space_group": "P-1", "property": "relaxed structure and formation energy", "method": {"name": "r²SCAN", "program": "dft", "known_error": "On magnetic metals in our tests, it missed measured formation enthalpies by 0.08 eV per atom and volumes by 2% on average. Its competing phases and elements may have used any of our builds. Put on one zero, their energies agreed within 0.13 meV per atom in nine of ten, but about one magnetic run in fifty ended in another state."}, "notes": ["A learned potential took the relaxation's first steps, and DFT finished it. No distortion of lower symmetry was looked for, except any that an order of spins or orbitals brings, so the crystal may be unstable against one.", "The values with spin–orbit coupling rest on a further run, with no atom moved and the spins started along c. All the others leave it out.", "The hull is built from a list of measured and predicted phases of these elements, in the same method. Most of those were relaxed by a learned potential and then loosely by DFT, which in a few left the potential's cell as it was.", "In our tests the cohesive energies of 22 transition metals missed by 0.4 eV per atom on average, and a compound carries its elements' errors in proportion.", "The states at the Fermi level are averaged over about 0.1 eV.", "A label such as Ni1 counts that element's sites, in the structure's order.", "The formation energy is relative to ferromagnetic bcc Fe, ferromagnetic fcc Ni and fcc Ir.", "Our list of phases has no other structure of this formula, so none was compared.", "r²SCAN puts the magnetic metals Cr, Fe and Co too low in energy beside many of their compounds, so one that has been made can seem unstable, most of all where that element is among its competing phases. In our tests, the formation energies of CoSb, Co₂P, Zr₂Co, HfCo₂, FeGe, FeSi and Cr₃Si lay about 0.1 to 0.2 eV per atom above measured ones, but those of Pt's alloys with Cr or Fe (CrPt₃, FePt, FePt₃ and Fe₃Pt) lay about as far below.", "r²SCAN can give a metal moments that are too large, or that the real one lacks, and can choose the wrong order."], "caution": "Some of these results are doubtful; see the notes after them.", "values": {"formation_energy_eV_per_atom": -0.028, "energy_above_hull_meV_per_atom": 65, "cohesive_energy_eV_per_atom": 5.51, "band_gap_eV": 0.0, "states_at_fermi_level_per_eV_per_atom": 1.1, "unenhanced_sommerfeld_coefficient_mJ_per_K2_per_mol_of_atoms": 2.6, "density_g_per_cm3": 14.03, "volume_Å3_per_atom": 12.16, "magnetic_order": "antiferromagnetic", "kind_of_order_is_decided_in_this_method": false, "net_moment_μB_per_formula_unit": 0.0, "formation_energy_with_spin_orbit_eV_per_atom": -0.036, "band_gap_with_spin_orbit_eV": 0.0, "states_at_fermi_level_with_spin_orbit_per_eV_per_atom": 1.09, "dimensions_of_bonding": 3, "is_polar": false, "nearest_neighbours_Å": {"Fe–Ni": 2.53, "Ni–Ni": 2.53, "Ni–Ir": 2.54}, "neighbours": {"Fe": "7 Ni at 2.53 to 2.61 Å and 5 Ir at 2.57 to 2.61 Å [cuboctahedron]", "Ni1": "2 Fe at 2.56 and 2.59 Å, 5 Ir (2 at 2.56, 1 at 2.58 and 2 at 2.59 Å) and 5 Ni at 2.56 to 2.64 Å [cuboctahedron]", "Ni2": "5 Ni at 2.53 to 2.57 Å, 4 Ir (1 at 2.54, 2 at 2.60 and 1 at 2.62 Å) and 3 Fe (1 at 2.55, 1 at 2.60 and 1 at 2.61 Å) [cuboctahedron]", "Ni3": "5 Ni at 2.53 to 2.64 Å, 2 Fe at 2.53 and 2.61 Å and 5 Ir at 2.54 to 2.60 Å [cuboctahedron]", "Ir1": "7 Ni at 2.54 to 2.62 Å, 3 Fe (2 at 2.57 and 1 at 2.61 Å) and 2 Ir at 2.60 and 2.62 Å [cuboctahedron]", "Ir2": "7 Ni at 2.54 to 2.60 Å, 3 Ir (1 at 2.57, 1 at 2.58 and 1 at 2.62 Å) and 2 Fe at 2.59 and 2.60 Å [cuboctahedron]"}, "shortest_distances_of_other_pairs_Å": {"Fe–Fe": 3.62}, "lowest_mixture_of_other_formulas": [{"formula": "FeNi3", "space_group": "Pm-3m", "share_of_atoms": 0.533, "formation_energy_eV_per_atom": -0.13, "structure_is_from": "the Materials Project"}, {"formula": "FeIr7", "space_group": "Fm-3m", "share_of_atoms": 0.267, "formation_energy_eV_per_atom": -0.071, "structure_is_from": "Alexandria"}, {"formula": "NiIr", "space_group": "I4_1/amd", "share_of_atoms": 0.2, "formation_energy_eV_per_atom": -0.021, "structure_is_from": "Alexandria"}], "energy_above_that_mixture_meV_per_atom": 65}, "structure": {"cell": {"a": 4.486, "b": 5.146, "c": 6.824, "alpha": 100.31, "beta": 96.56, "gamma": 106.97}, "sites": [["Fe", "2i", 0.2472, 0.1234, 0.248], ["Ni", "2i", 0.2487, 0.2908, 0.9124], ["Ni", "2i", 0.254, 0.9639, 0.5811], ["Ni", "2i", 0.253, 0.6333, 0.2515], ["Ir", "2i", 0.2475, 0.7887, 0.919], ["Ir", "2i", 0.2501, 0.4567, 0.5811]], "relaxed_in": "r²SCAN", "before_relaxation": {"source": "a calculated one from the Alexandria database", "space_group": "P-1", "cell": {"a": 4.513, "b": 5.166, "c": 6.863, "alpha": 100.09, "beta": 96.43, "gamma": 107.18}, "sites": [["Fe", "2i", 0.2495, 0.1254, 0.2487], ["Ni", "2i", 0.2465, 0.291, 0.9136], ["Ni", "2i", 0.2512, 0.9646, 0.5807], ["Ni", "2i", 0.2532, 0.6319, 0.2508], ["Ir", "2i", 0.2472, 0.7905, 0.9191], ["Ir", "2i", 0.2508, 0.4594, 0.5822]]}}, "notes_on_the_results": {"notes": ["The magnetic order is undecided, since the lowest states are too close to rank with confidence.", "A non-collinear magnetic order, of which none was calculated, is likely to be lower.", "In its magnetic order, a distortion shifts atoms by up to 0.01 Å, which is averaged out in the structure that is given."]}, "run_times": {"relaxation_and_ground_state": ["The learned potential PET-OMat, first guess at the structure, which DFT may not use (12 atoms): 10 s on 4 vCPUs (AMD EPYC).", "r²SCAN single point (12 atoms, 60 k-points, spin-polarised): 29 s on 4 vCPUs (Intel Xeon).", "r²SCAN single point, 36 runs: from 11 s (12 atoms, 336 k-points, spin-polarised, light settings) to 4.2 min (48 atoms, 210 k-points, spin-polarised) on 16 vCPUs, summing to 45 min.", "r²SCAN relaxation, 7 runs (spin-polarised): from 40 s (12 atoms, 315 k-points, 6 steps) to 2.5 min (48 atoms, 80 k-points, 8 steps) on 16 vCPUs, summing to 7.9 min.", "r²SCAN single point with band energies, 2 runs (48 atoms, 210 k-points, spin-polarised): 5.1 min (bands at 118 k-points) and 6.1 min (bands at 117 k-points) on 16 vCPUs (AMD EPYC).", "r²SCAN single point with density of states (48 atoms, 40 k-points, 320-point k-mesh for the density of states, spin-polarised): 4.9 min on 16 vCPUs (Intel Xeon).", "r²SCAN+SOC single point with density of states (48 atoms, 40 k-points, 320-point k-mesh for the density of states): 12 min on 16 vCPUs (AMD EPYC).", "Together these used 22 vCPU-hours."]}}